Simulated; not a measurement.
{"formula": "CaY2Mg5", "space_group": "I4/mmm", "property": "magnetic ground state among collinear orders", "method": {"name": "r²SCAN", "program": "dft", "known_error": "On metals with no moment on V to Ni or in an f shell in our tests, it told rightly whether a magnet has a net moment or is an antiferromagnet in 4 of 7, gave moments to 7 of 18 that have no magnetic order, and made weak magnets' moments several times too large. Its competing phases and elements may have used any of our builds. Put on one zero, their energies agreed within 0.13 meV per atom in nine of ten, but about one magnetic run in fifty ended in another state."}, "notes": ["The moments are spins alone, and a site's is that within a sphere whose radius is about 0.4 of its atom's shortest bond."], "caution": "Some of these results are doubtful; see the notes after them.", "values": {"magnetic_order": "antiferromagnetic", "kind_of_order_is_decided_in_this_method": false, "net_moment_μB_per_formula_unit": 0.0, "site_moments_μB": {"Y": [0.19, -0.19]}, "list_of_orders": [{"order": "the ground state's order (spins opposed in all of the Y–Y pairs at 7.45 Å and none at 7.50 Å)", "energy_meV_per_magnetic_atom": -2.1}, {"order": "parallel spins", "energy_meV_per_magnetic_atom": 0}, {"order": "no moments", "energy_meV_per_magnetic_atom": 11.2}]}, "structure": {"cell": {"a": 5.303, "c": 15.384}, "sites": [["Ca", "2a", 0, 0, 0], ["Y", "4e", 0, 0, 0.2578], ["Mg", "2b", 0, 0, 0.5], ["Mg", "8g", 0, 0.5, 0.1214]], "relaxed_in": "r²SCAN", "starting_structure": "a calculated one from the Alexandria database"}, "ground_state": {"method": "r²SCAN", "program": "dft", "energy_above_hull_meV_per_atom": 51}, "notes_on_the_results": {"notes": ["By their coarse meshes of k-points, the list's energies can be several meV off.", "The magnetic order is undecided, since the lowest states are too close to rank with confidence. One of them has a net moment of 0.8 μB per formula unit, and the values are for another. Spins are parallel out to 5.30 Å, and opposed in all of the Y–Y pairs at 7.45 Å and in none at 7.50 Å. The spins form alternating (001) layers, 7.7 Å apart. DFT often gives a metal weak moments that the real one lacks, so this one's may not be real.", "This is the lowest state found from nine collinear starts. The list's distances and energies, per Y, are from rougher runs with fewer k-points, on the structure relaxed from parallel spins. With the full k-points, and relaxed only where that promised a gain, this state lies 1.3 meV per Y below parallel spins. Relaxing this order promised next to no gain, so its structure is the one to which the parallel start relaxed."]}}